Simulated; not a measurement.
{"formula": "Sr2ZnSbP", "space_group": "P2_1/m", "property": "point defect", "of": {"defect": "Li on Sr's site", "site": ["Sr", "2e", 0.1894, 0.25, 0.3951]}, "method": {"name": "HSE06 supercell at one k-point, with the atoms held where r²SCAN+rVV10 left them after a search in PBEsol, and corrected for its size", "program": "VASP 6.6.1, with our DFT code for the band gap and the permittivities, and pydefect 0.10.1 for the correction"}, "notes": ["Charges from +1 to −1 were calculated, in a supercell of 50 atoms whose images lie 11.1 Å apart. There, at one mean-value k-point, away from Γ, VASP relaxed eleven defect structures with PBEsol, and then, with r²SCAN+rVV10, the best at each charge that the defect held. A relaxation stops, often at its first step in the second functional, once it is predicted to gain under 4 meV more in the first or 8 meV in the second, and that gain is counted. One that runs out of steps may have up to 50 meV left. The size correction (after Kumagai and Oba) uses a static permittivity of 12.8 to 18.1 by axis. Of two sites it is on the one that is lowest at a charge of −1, by 0.03 eV in PBEsol. Its other charges were started only there, and on another site its levels may differ.", "Only the nearest neighbours are listed, so longer bonds may be left out.", "A shallow level's depth isn't the hybrid's own, since the model takes its mass and permittivity from the study in r²SCAN.", "The remaining notes are on the crystal's structure and ground state.", "Without spin–orbit coupling, a narrow gap in r²SCAN+rVV10 of a compound of Sb, Te, Hg or Tl can be too wide as well as too narrow."], "caution": "Some of these results are doubtful; see the notes after them.", "structure": {"cell": {"a": 7.528, "b": 4.423, "c": 9.309, "beta": 106.76}, "sites": [["Sr", "2e", 0.1894, 0.25, 0.3951], ["Sr", "2e", 0.2263, 0.25, 0.9698], ["Zn", "2e", 0.5143, 0.25, 0.7379], ["Sb", "2e", 0.6901, 0.25, 0.3018], ["P", "2e", 0.8259, 0.25, 0.8234]], "relaxed_in": "r²SCAN+rVV10", "starting_structure": "a calculated one from the Alexandria database"}, "values": {"host_band_gap_eV": 0.99, "stable_charges": [0, -1], "transition_levels": [{"charges": "0/-1", "above_valence_band_eV": 0.01, "below_conduction_band_eV": 0.98, "kind": "shallow acceptor"}]}, "ground_state": {"method": "r²SCAN+rVV10", "program": "our DFT code", "energy_above_hull_meV_per_atom": 9, "magnetic_order": "none"}, "notes_on_the_results": {"notes": ["VASP then ran HSE06 on two of the defect's structures and on the perfect cell, with the atoms held. Those are the states that were stable in r²SCAN or might become so, and the hybrid hasn't tested any other charge. The valence-band top is the perfect cell's highest level, moved by r²SCAN's step from its k-point to the true top, and the gap of 1.0 eV is HSE06's by our DFT code. These values leave out spin–orbit coupling, which narrows the ground state's gap by 0.03 eV.", "As the Fermi level rises through the gap, the defect's charge goes from 0 to −1. (0/−1) is shallow: no deeper state of its hole was found, and a hydrogen-like model with a calculated band mass of 0.23 free-electron masses binds it by roughly 0.013 eV. No positive state was found to be stable in the gap.", "Counting from the valence-band top, the study from r²SCAN+rVV10's energies, in the same gap, has (0/−1) shallow, about 0.013 eV from the valence-band top by a hydrogen-like model.", "At a charge of −1, it has 2 P at 2.56 Å, 2 Zn at 3.41 Å and 1 Sb at 3.55 Å, where Sr had 2 P at 2.98 Å, 3 Zn at 3.41 to 3.60 Å and 3 Sb at 3.49 to 3.61 Å (of which 1 Zn is now 3.93 Å away and 2 Sb are now 4.08 Å away), and lies 0.6 Å off the site.", "In HSE06 some of the charge is in a band at a charge of 0, so that state is left out.", "These further numbers aren't settled. A state at a charge of 0 isn't counted, since some of the charge is in a band. If it is counted, then by HSE06's own states, at 0 and −1, (0/−1) lies 0.21 eV inside the valence band. The energy of so spread a hole depends on the cell. At its one k-point, the perfect crystal's highest filled level lies 0.42 eV below the valence-band top, and the hole gains up to 0.09 eV by exchange with itself."], "on_the_method": {"known_error": "Only two deep acceptors' levels were checked, which were 0.06 and 0.13 eV deeper than measured."}}, "run_times": {"this_property": ["Our DFT code, r²SCAN single point, 2 runs (10 atoms): 16 s (36 k-points) and 20 s (140 k-points) on 4 vCPUs (AMD EPYC).", "Our DFT code, r²SCAN single point with band energies (10 atoms, 72 k-points, bands at 134 k-points): 14 s on 16 vCPUs (AMD EPYC).", "Our DFT code, r²SCAN single point with band energies, 2 runs (10 atoms, 72 k-points): 12 s (bands at 16 k-points) and 14 s (bands at 15 k-points) on 4 vCPUs (AMD EPYC).", "Our DFT code, HSE06 single point with band energies (10 atoms, 48 k-points, bands at 1 k-point): 1.7 min on 16 vCPUs (Intel Xeon).", "Our DFT code, r²SCAN single point with band energies (10 atoms, 72 k-points, bands at 4 k-points): 16 s on 4 vCPUs (Intel Xeon).", "Our DFT code, r²SCAN DFPT Γ-point phonons, permittivity and Born charges with their ground state (10 atoms, 72 k-points, 216-point k-mesh for the density and further k-points of its own for the field's response): 2.6 min on 16 vCPUs (Intel Xeon).", "pydefect, finite-size charge corrections, 11 runs: 1 to 2 s each on 4 vCPUs, summing to 20 s.", "Its runs, timed or not, include those on the perfect crystal, and the semilocal search for the defect's structures."]}}